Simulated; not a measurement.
{"formula": "LaRu2SbN", "space_group": "Cmcm", "property": "optical response and colour of a metal", "method": {"name": "r²SCAN", "program": "dft", "known_error": "In our tests on 21 metals, its reflectance near 633 nm missed the measured one by 4 percentage points in the median, but by 19 to 28 in copper, TiN and AuAl₂, and in an earlier test by 38 in VN."}, "notes": ["The spectrum is that of independent particles, without local fields or spin–orbit coupling. The free electrons' damping isn't calculated, but taken as 0.1 eV. The transitions between bands are smeared by 0.1 eV, and their lifetimes, which would smooth peaks and dips, are left out.", "A reflectance is a flat surface's at normal incidence, and the colour is that of its mirror reflection in daylight. They and ε are means over polarisations. The film is free-standing and has that mean ε, and the sunlight is AM1.5G. The sphere is far smaller than the wavelength, and a value for a range is a mean over photon energy.", "r²SCAN misplaces the f levels of La, so the transitions from or to them are unreliable.", "The lowest plasmon is taken as the first energy at which ε₁ rises through zero with an ε₂ under 2, or under 5 if that zero is sharp. The strongest peak of energy loss can lie far higher. Over 8 eV ε₁ often grazes zero, so the plasmon can be many eV wide, and another zero could have counted. Its energy hasn't been tested against measurement."], "values": {"unscreened_plasma_energy_of_free_electrons_eV": 3.07, "least_unscreened_plasma_energy_over_polarisations_eV": 2.59, "polarisation_of_plasmon_and_onset": "along c", "lowest_plasmon_eV": 8.93, "interband_onset_eV": null, "reflectance_percent": {"450 nm": 48, "550 nm": 49, "633 nm": 51, "650 nm": 50}, "permittivity_at_633_nm": {"ε1": 5.3, "ε2": 22}, "interband_ε2": {"0.5 eV": 34, "0.75 eV": 28, "1 eV": 28, "1.25 eV": 25, "1.5 eV": 20, "2 eV": 22, "3 eV": 15, "5 eV": 8.5}, "colour_CIELAB": {"L*": 76, "a*": 1, "b*": 1, "C*": 2}, "sunlight_absorbed_by_an_opaque_piece_percent": 49, "daylight_through_a_10_nm_film_percent": 23, "width_of_hyperbolic_range_eV": 0.0, "absorption_of_a_small_sphere_in_water_um2_per_um3": {"400 to 700 nm": 13, "700 to 1350 nm": 4.9}, "mean_interband_ε2_from_800_to_2500_nm": 27}, "structure": {"cell": {"a": 4.088, "b": 11.828, "c": 7.456}, "sites": [["La", "4c", 0, 0.452, 0.25], ["Ru", "8f", 0, 0.1525, 0.0503], ["Sb", "4c", 0, 0.7284, 0.25], ["N", "4a", 0, 0, 0]], "relaxed_in": "r²SCAN", "starting_structure": "a calculated one from the Alexandria database"}, "ground_state": {"method": "r²SCAN", "program": "dft", "energy_above_hull_meV_per_atom": 64, "magnetic_order": "none"}, "notes_on_the_results": {"notes": ["The free electrons' plasma energy is 3.07 eV (2.6 along a, 3.0 along b and 3.5 along c). The plasmon is given for light polarised along c, where the crystal conducts best. That polarisation's ε₁ first rises through zero at 0.67 eV, but with an ε₂ of 18 that is too damped to count as a plasmon. The lowest zero that is sharp, or has little loss, is the plasmon at 8.93 eV.", "Up to 8 eV, the mean ε₂ of the transitions between bands has a local peak of 33 at 0.6 eV. For light polarised along c, the ε₂ of the transitions between bands is already over 1 at 0.3 eV, the lowest energy that is looked at, so no onset is given. A clear window, in which it stays under 1 just above the plasmon, is looked for only where the plasmon lies under 5 eV.", "At 633 nm, by axis, ε is 4.4 + 16i along a, 2.0 + 36i along b and 9.5 + 15i along c. Depending on the polarisation, it reflects 46% along a, 62% along b and 44% along c, a contrast of 18 points.", "The absorption of a small sphere of it in water has no strong, clear peak between 0.5 and 5 eV, but rises to 48 μm² per μm³ by 5 eV. The sphere's plasmon needs ε₁ near −3.5 and a small ε₂.", "From 1.99 eV to 4.75 eV, ε₁ is negative for one polarisation and positive for another, and that is the widest of several such stretches. But to count as hyperbolic it has to be larger in size than ε₂ in both, and no such range is 0.05 eV wide. Within that stretch it comes nearest at 2.91 eV, where ε is 4.6 + 13i along a, −6.3 + 19i along b and 2.9 + 17i along c."]}, "run_times": {"this_property": ["r²SCAN single point with independent-particle optics (10 atoms, 384 k-points, 162 bands, k·p interpolation between the k-points): 4.1 min on 4 vCPUs (AMD EPYC)."]}}